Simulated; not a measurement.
{"formula": "MgSnO3", "space_group": "R-3", "property": "point defect", "of": {"defect": "Mg vacancy"}, "method": {"name": "r²SCAN supercell at one k-point, searched from several starting structures in PBEsol, corrected for its size, and set against HSE06's band edges", "program": "VASP 6.6.1, with our DFT code for the band edges and the permittivity, and pydefect 0.10.1 for the correction", "known_error": "This sort of defect wasn't checked systematically, but donors' levels deeper than 0.1 eV were 0.4 eV from measured ones on average, and anion vacancies' 0.6 eV, and localised holes were up to 0.8 eV too deep; formation energies were 0.5 eV off for Schottky and Frenkel pairs, nearly all in halides, and a like calculation of neutral oxygen vacancies was 0.8 eV off."}, "notes": ["Charges from +4 to −2 were calculated, in a supercell of 80 atoms whose images lie 10.5 Å apart. There, at one mean-value k-point, away from Γ, VASP relaxed 39 defect structures with PBEsol, and then, with r²SCAN, the best at each charge that the defect held. A relaxation stops, often at its first step in the second functional, once it is predicted to gain under 4 meV more in the first or 8 meV in the second, and that gain is counted. One that runs out of steps may have up to 50 meV left. The size correction (after Kumagai and Oba) uses a static permittivity of 9.7 to 10.4 by axis.", "At a charge of 0 or above, the vacancy's holes can bond the anions around it in many ways. So further starting structures brought those anions together, or moved one towards the empty site. The most promising new structures, if any, were also relaxed in r²SCAN, and count where it finds them clearly lower. A still lower one isn't ruled out.", "The remaining notes are on the crystal's structure and ground state.", "The gap in r²SCAN is typically 20 to 30% too narrow, by our tests."], "caution": "Some of these results are doubtful; see the notes after them.", "values": {"host_band_gap_eV": 4.51, "stable_charges": null, "transition_levels": [{"charges": "0/-1", "above_valence_band_eV": null, "below_conduction_band_eV": null}, {"charges": "-1/-2", "above_valence_band_eV": 2.14, "below_conduction_band_eV": 2.38, "kind": "hole localised at the defect"}], "formation_energy_with_fermi_level_at_valence_band_top_eV": {"+4": null, "+3": null, "+2": null, "0": null, "-1": 6.36, "-2": 8.5}, "formation_energy_with_fermi_level_in_mid_gap_eV": 3.99, "growth_for_these_energies": {"favours_the_defect": "most", "chemical_potentials_from_elements_at_0_K_eV": {"Mg": -4.88}, "in_equilibrium_with": ["the phases into which the crystal would decompose, in its place", "O₂ gas at 1000 K and 1 bar", "solid SnO₂ from the Materials Project", "solid Mg₂SnO₄ from Alexandria"]}, "opposite_growth": {"chemical_potentials_from_elements_at_0_K_eV": {"Mg": -3.18}, "in_equilibrium_with": ["the phases into which the crystal would decompose, in its place", "elemental Sn", "solid SnO₂ from the Materials Project", "solid Mg₂SnO₄ from Alexandria"], "adds_to_formation_energy_eV": 1.7}, "unpaired_electrons": {"-1": 1, "-2": 0}, "capture_of_a_carrier": {"charge_before": -1, "captures": "electron", "zero_phonon_line_eV": 2.38, "relaxation_energy_eV": 1.11, "mean_phonon_energy_meV": 59, "huang_rhys_factor": 18.9, "classical_barrier_to_nonradiative_capture_eV": 0.36, "emission_peak_if_radiative_eV": 1.26, "emission_width_at_300_K_eV": 0.67}}, "structure": {"cell": {"a": 5.265, "c": 14.102}, "sites": [["Mg", "6c", 0, 0, 0.1435], ["Sn", "6c", 0, 0, 0.3523], ["O", "18f", 0.0056, 0.3031, 0.2512]], "relaxed_in": "r²SCAN", "starting_structure": "a calculated one from the Materials Project"}, "ground_state": {"method": "r²SCAN", "program": "our DFT code", "energy_above_hull_meV_per_atom": 9, "magnetic_order": "none"}, "notes_on_the_results": {"notes": ["Aligned by the mean electrostatic potential, HSE06's valence-band top lies 0.79 eV below r²SCAN's, and its conduction-band bottom 0.18 eV above r²SCAN's, whose gap is 3.54 eV with the supercell's settings. These values leave out spin–orbit coupling, which hardly changes the ground state's gap. Unless it is said below, a deep level stays put while those edges move, so its depth changes by that edge's shift.", "The level (0/−1) isn't given: a further hole may well be held like the one before it, but this method can't show how deeply. At the level (−1/−2) the hole is localised on a single O (one with 1 Mg and 2 Sn neighbours). Its energy is taken from the orbital that it empties, in the distorted cell with that orbital filled, since r²SCAN would spread it out, and moves with the valence-band top from r²SCAN to HSE06.", "At a charge of −2, its 6 nearest O (at first 2.06 to 2.19 Å away) move about 0.15 Å outwards. At a charge of +2, one O atom nearby moves 2.0 Å, into the empty site, and then has 2 O at 1.46 to 1.53 Å. At a charge of +3, with one unpaired electron and 82% of the atoms' spin on three O, one O atom nearby moves 2.1 Å, into the empty site, and then has 2 O at 1.34 to 1.47 Å. At a charge of +4, one O atom nearby moves 2.2 Å, into the empty site, and then has 2 O at 1.39 to 1.48 Å, while one other O atom moves 1.4 Å, and 4 atoms have between them formed 3 O–O bonds of 1.39 to 1.52 Å. At a charge of −1 the defect has the localised hole. 78% of its orbital is on one O, with 8% on another O nearby. The first O's 2 bonds to Sn, of 1.98 to 2.05 Å, lengthen by 0.11 Å, and its bond to Mg, of 2.07 Å, lengthens by 0.05 Å.", "These energies put the crystal 9 meV per atom above its competing phases of other formulas, which is within the functional's error, so it is taken as level with them, which narrows the chemical potentials' range or fixes them.", "At a charge of −1 the defect can capture an electron from the conduction-band bottom, which frees 2.38 eV. The atoms then move, by 2.1 amu^½ Å in mass-weighted distance, and give 1.11 eV to phonons, so the emission peaks at 1.26 eV. Of that relaxation, 0.35 eV is the correction for the cell's size, mostly for the ions' polarisation beyond it. The motion and its forces are only those within the cell. By the forces that set off that motion, the phonons' mean energy is 59 meV, and so the Huang–Rhys factor is 19. That makes the band 0.60 eV wide at half its height in the cold, and 0.67 eV at 300 K. The two states' parabolas cross 0.36 eV up, which is the classical barrier to capture without light. Any error in HSE06's gap passes into these energies. Stiff modes rule the phonons' mean energy, so the Huang–Rhys factor is a lower bound. In our tests in GaN, this method's emission peaks were 0.15 to 0.9 eV too low.", "Where this defect's charge is +4, +3 or +2, an atom has left its site, or a carrier lies some way off, so the defect has no clear centre. The size correction's point charge is then put at whichever of several places, among the defect's parts, makes the correction largest. One point charge describes so extended a defect only roughly, so those energies and their levels are less sure.", "States at a charge of +1 and 0 aren't counted, since this method can't put a further, loosely held hole on the same footing as the trapped first one.", "With the Fermi level at the valence-band top, Sn on Mg's site and a distant vacancy of Sn together cost 3.3 eV less, so there this vacancy may turn into such a pair. The charge +1 came out stable among r²SCAN's own states, so the level that skips it may be false. By this method a hole also traps itself in the perfect crystal, by 0.67 eV, so no more than the rest of its depth binds it to the defect. Whether a charge more positive than 0 is stable isn't known, since that turns on an energy that this method can't give.", "These numbers aren't settled, and are only for information. The charges that came out stable are +4, +3, +2, −1 and −2. With the Fermi level at the valence-band top, the formation energy came out at 6.12 eV or less at a charge of 0. A bound isn't a run's energy, but that of the next charge with a weakly bound carrier added. Counted from the valence-band top, the runs put the level (+4/+3) at 0.01 eV, the level (+3/+2) at 0.53 eV and the level (+2/−1) at 0.93 eV.", "O₂ is taken as no richer than at 1000 K and 1 bar, and all else is at 0 K. With the Fermi level less than 0.26 eV below the conduction-band bottom its energy is below zero, so it would form until it had pushed the Fermi level back.", "The size correction reaches 2.6 eV, so the energy at a charge of +4 is less sure. Only the nearest neighbours are listed, so longer bonds may be left out. HSE06 often makes so wide a gap too narrow, by a few tenths of an eV or, in the widest, by over 2 eV, so levels may lie further from one edge or both than is given, and one just inside the true gap may be missed. The edges' error also passes into the formation energies of charged states, and of those with a shallow or localised carrier.", "Separate calculations, on this crystal or similar ones, suggest that, at a charge of +4, +3 or +2, the vacancy may have a lower structure than this search found. So the values that this is estimated to change most aren't given, and others may be off by some tenths of an eV. The other values and notes are for the structures that were found, which may persist behind a barrier that wasn't calculated."]}, "run_times": {"this_property": ["Our DFT code, r²SCAN single point (10 atoms, 98 k-points): 7 s on 4 vCPUs (Intel Xeon Platinum 8259CL).", "Our DFT code, HSE06 single point with band energies (10 atoms, 4×4×4 k-mesh, bands at 2 k-points): 11 s on 16 vCPUs (AMD EPYC).", "Our DFT code, r²SCAN single point with band energies (10 atoms, 196 k-points, bands at 4 k-points): 7 s on 4 vCPUs (Intel Xeon Platinum 8488C).", "Our DFT code, r²SCAN DFPT Γ-point phonons, permittivity and Born charges with their ground state (10 atoms, 98 k-points, further k-points of its own for the field's response): 9 s on 16 vCPUs (AMD EPYC).", "pydefect, finite-size charge corrections, 45 runs: 2 to 4 s each on 4 vCPUs, summing to 2.1 min.", "Its runs, timed or not, include those on the perfect crystal, and any on an element, but not those behind its hull of competing phases."]}}